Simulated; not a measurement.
{"formula": "YScO3", "space_group": "P6_3cm", "property": "electronic permittivity and Born charges", "method": {"name": "HSE06 perturbation theory, with the ions held, on the structure from r²SCAN", "program": "dft", "known_error": "In our tests of HSE06 on 19 crystals without moments, the electronic permittivity was typically 2% from the measured one, and at worst 35% too low."}, "notes": ["The indices and the reflectance, at normal incidence, hold well below the gap and above the vibrations, and the polarisability is by Clausius and Mossotti's relation. A single permittivity is a mean over directions, and the single index and the reflectance follow from the mean electronic permittivity. The principal indices are listed lowest first, and the birefringence is their spread.", "Tensors have x along a and y in the plane of a and b, and a Born tensor is that of the atom at its site's listed position, with a row for each direction of the field. An element's sites are numbered in the structure's order.", "The structure's stability wasn't tested in HSE06.", "The remaining notes are on the crystal's structure and ground state.", "The gap in r²SCAN is typically 20 to 30% too narrow, by our tests."], "caution": "The crystal's structure or ground state is in some doubt; see the notes after the results.", "values": {"electronic_permittivity": 3.72, "refractive_index": 1.93, "principal_refractive_indices": [1.914, 1.914, 1.96], "birefringence": 0.047, "reflectance_below_the_gap": 0.101, "electronic_polarisability_Å3_per_formula_unit": 7.59, "electronic_permittivity_tensor": [[3.66, 0, 0], [0, 3.66, 0], [0, 0, 3.84]], "born_charges_e": [{"site": "Y1", "mean": 3.72, "tensor": [[3.84, 0, 0], [0, 3.84, 0], [0, 0, 3.47]]}, {"site": "Y2", "mean": 3.74, "tensor": [[3.89, 0.06, 0], [-0.06, 3.89, 0], [0, 0, 3.43]]}, {"site": "Sc", "mean": 3.6, "tensor": [[3.17, 0, -0.14], [0, 3.23, 0], [-0.07, 0, 4.4]]}, {"site": "O1", "mean": -2.29, "tensor": [[-2.49, 0, 0], [0, -2.49, 0], [0, 0, -1.87]]}, {"site": "O2", "mean": -2.3, "tensor": [[-2.55, -0.01, 0], [0.01, -2.55, 0], [0, 0, -1.79]]}, {"site": "O3", "mean": -2.52, "tensor": [[-2.29, 0, -0.18], [0, -2.32, 0], [-0.13, 0, -2.96]]}, {"site": "O4", "mean": -2.51, "tensor": [[-2.23, 0, -0.16], [0, -2.24, 0], [-0.11, 0, -3.07]]}]}, "structure": {"cell": {"a": 6.168, "c": 12.178}, "sites": [["Y", "2a", 0, 0, 0], ["Y", "4b", "1/3", "2/3", 0.0382], ["Sc", "6c", 0.3337, 0, 0.2726], ["O", "2a", 0, 0, 0.2979], ["O", "4b", "1/3", "2/3", 0.2532], ["O", "6c", 0.3081, 0, 0.105], ["O", "6c", 0.3588, 0, 0.4392]], "relaxed_in": "r²SCAN", "starting_structure": "a calculated one from the Materials Project"}, "ground_state": {"method": "r²SCAN", "program": "dft", "energy_above_hull_meV_per_atom": 24, "magnetic_order": "none"}, "notes_on_the_results": {"notes": ["The remaining notes are on the crystal's structure and ground state.", "Another structure of this formula, one from the Materials Project in space group Pnma, lies 9 meV per atom below the crystal."]}, "run_times": {"this_property": ["HSE06 single point (30 atoms, 18 k-points): 42 s on 16 vCPUs (AMD EPYC).", "HSE06 DFPT permittivity and Born charges with their ground state (30 atoms, 18 k-points): 4.7 min on 32 vCPUs (AMD EPYC).", "Together these used 2.7 vCPU-hours."]}}